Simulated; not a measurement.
{"formula": "Cs2Sb", "space_group": "Pnma", "property": "relaxed structure and ground state", "method": {"name": "r²SCAN+D3", "program": "dft", "in_general": "The crystal is relaxed with density functional theory in a plane-wave PAW code, using r²SCAN+D3, with spin. That is r²SCAN, a meta-GGA functional, with the D3(BJ) correction for dispersion forces. DFT starts from a learned potential's guess (PET-MAD or PET-OMat) where that lies near the starting structure, and from the starting structure too where the guess goes far. A few collinear magnetic orders are tried wherever a moment survives, and the relaxation keeps the starting symmetry unless such an order lowers it. All this is at 0 K, for perfectly ordered crystals, without zero-point energy, spin–orbit coupling or a Hubbard U. D3 adds an attraction between pairs of atoms, whose strength goes by their elements and their numbers of neighbours. It is used with Becke–Johnson damping and without its three-body term. D4 has one, but its pair terms differ too, since they depend on charges and have other fitted numbers. In the binding between layers, chains or molecules, that difference outweighed the triples in about half of 38 crystals that we compared. For some elements the pairs' strength can change abruptly with the number of neighbours, which put steps of up to 75 meV per atom in the energies of their measured crystals as we scaled the cells. Such steps turned up with Cr, Mn, Fe, Co, Ni, Ge, Mo, Tc, Ru, Pd, In, Sn, W, Re, Tl and Pb, though seldom with some of them."}, "structure": {"cell": {"a": 16.134, "b": 6.374, "c": 11.164}, "sites": [["Cs", "4c", 0.0067, 0.25, 0.1699], ["Cs", "4c", 0.2072, 0.25, 0.9089], ["Cs", "4c", 0.2558, 0.25, 0.2418], ["Cs", "4c", 0.4419, 0.25, 0.9158], ["Sb", "4c", 0.1665, 0.25, 0.5657], ["Sb", "4c", 0.3463, 0.25, 0.5931]], "relaxed_in": "r²SCAN+D3", "starting_structure": "a measured one from the Crystallography Open Database", "before_relaxation": {"space_group": "Pnma", "cell": {"a": 15.985, "b": 6.319, "c": 10.995}, "sites": [["Cs", "4c", 0.0065, 0.25, 0.1743], ["Cs", "4c", 0.2044, 0.25, 0.9059], ["Cs", "4c", 0.2561, 0.25, 0.2398], ["Cs", "4c", 0.4393, 0.25, 0.9136], ["Sb", "4c", 0.1618, 0.25, 0.5629], ["Sb", "4c", 0.3436, 0.25, 0.5916]]}}, "values": {"volume_Å3_per_atom": 47.84, "density_g_per_cm3": 4.48, "formation_energy_eV_per_atom": -0.597, "band_gap_eV": 0.61, "least_direct_gap_eV": 0.7, "magnetic_order": "none"}, "measured": ["Measured at an unlisted temperature: a = 15.985 Å, b = 6.319 Å and c = 10.995 Å (Hirschle and Röhr, Zeitschrift für anorganische und allgemeine Chemie 626, 1992, 2000; COD 1526333). The relaxed volume is 3.4% larger. In the measured cell, the relaxed fractional coordinates put every atom within 0.09 Å of its measured place."], "notes_on_the_results": {"notes": ["Relaxed Cs₂Sb: space group Pnma, 24 atoms in the primitive cell, 47.84 Å³ per atom, 4.48 g/cm³", "Neighbours: Cs1 has 3 Sb (1 at 3.91 and 2 at 4.06 Å) and 8 Cs at 4.10 to 4.78 Å. Cs2 has 7 Cs (4 at 3.74 to 3.80 and 3 at 4.35 to 4.78 Å) and 6 Sb (3 at 3.89, 2 at 4.17 and 1 at 4.18 Å). Cs3 has 6 Cs (5 at 3.74 to 4.17 and 1 at 4.72 Å) and 6 Sb (1 at 3.89, 4 at 3.95 and 1 at 4.18 Å). Cs4 has 4 Sb (1 at 3.63, 1 at 3.92 and 2 at 4.00 Å) and 7 Cs at 3.79 to 4.74 Å. Sb1 has 1 Sb at 2.92 Å and 9 Cs at 3.63 to 4.17 Å. Sb2 has 1 Sb at 2.92 Å and 10 Cs at 3.89 to 4.18 Å.", "DFT ends in this structure both from the starting structure and from a learned potential's guess.", "Formation energy: −0.597 eV per atom, from bcc Cs (space group Im-3m) and rhombohedral Sb (space group R-3m).", "Magnetism: no moments survive from a start with parallel spins.", "Band gap (r²SCAN+D3): 0.61 eV, indirect, from a point near k = (0.37, 0.26, 0) to Γ. At their nearest, the two edges' k-points lie 0.30 Å⁻¹ apart. The least direct gap is 0.70 eV, at Γ. Here k is in the reciprocal axes of the conventional cell."]}, "run_times": {"this_calculation": ["r²SCAN+D3 single point, 2 runs (24 atoms, spin-polarised): 46 s (12 k-points) and 49 s (8 k-points) on 4 vCPUs (AMD EPYC).", "r²SCAN+D3 relaxation, 3 runs (24 atoms): from 15 s (36 k-points, 2 steps) to 26 s (12 k-points, 5 steps) on 16 vCPUs (AMD EPYC), summing to 67 s.", "r²SCAN+D3 single point with band energies, 3 runs (24 atoms, 24 k-points): from 12 s (bands at 10 k-points) to 38 s (bands at 14 k-points) on 16 vCPUs, summing to 79 s.", "s-dftd3, D3 dispersion energies at several volumes (24 atoms): 1 s on 4 vCPUs (AMD EPYC).", "Together these used 45 vCPU-minutes."]}}